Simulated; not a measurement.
{"formula": "Rh2ZnSn2", "space_group": "P4/mbm", "property": "Bader charges", "method": {"name": "r²SCAN, with Bader's analysis of the density", "program": "our DFT code", "known_error": "In our tests on over 100 crystals, our DFT code's and VASP's mean charges of an element differed by 0.01 e in the median, and by about 0.3 e at most, in perchlorates, where our DFT code's match a calculation with all the electrons."}, "notes": ["A Bader charge is not an oxidation state: in a salt it's usually smaller, and in an alloy it also counts how the atoms share the space.", "Our own script averages the atoms' charges, and gives any maximum of the density on a bond between two like atoms of a non-metal or metalloid to those atoms.", "Electrons between the atoms, as in an electride, count as an atom's unless the density has a maximum there.", "The values leave out spin–orbit coupling."], "structure": {"cell": {"a": 6.982, "c": 3.574}, "sites": [["Rh", "4g", 0.1494, 0.6494, 0], ["Zn", "2a", 0, 0, 0], ["Sn", "4h", 0.3472, 0.8472, 0.5]], "relaxed_in": "r²SCAN", "starting_structure": "a calculated one from the Alexandria database"}, "values": {"mean_charges_e": {"Rh": -0.75, "Zn": 0.35, "Sn": 0.58}, "mean_basin_volumes_Å3": {"Rh": 18.2, "Zn": 14.6, "Sn": 18.0}}, "ground_state": {"method": "r²SCAN", "program": "our DFT code", "energy_above_hull_meV_per_atom": 112, "magnetic_order": "none"}, "run_times": {"this_property": ["Our DFT code, r²SCAN single point with Bader charges (10 atoms, 504 k-points): 17 s on 4 vCPUs (AMD EPYC)."]}}